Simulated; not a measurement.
{"material": "amorphous Ge₂₄As₂₂S₂₉Se₂₅", "family": "selector and phase-change alloys", "design": {"base": "Ge", "second": "As", "second_percent": 22, "third": "S", "third_percent": 29, "fourth": "Se", "fourth_percent": 25}, "nominal_atomic_percent": {"As": 22.0, "Ge": 24.0, "S": 29.0, "Se": 25.0}, "method": "One cell of this glass, which learned potentials quenched from the melt and DFT then relaxed. One cell's values scatter about the glass's. The melts were cooled under a load, which was chosen to bring six trial glasses near their measured densities. So fast a quench leaves more disorder than a real glass has, and the composition may really crystallise or unmix. VASP then calculated the cells in r²SCAN+rVV10 at one k-point, without spin. A cell counts as relaxed if no force is over 0.15 eV/Å. A learned potential proposes how the ions follow a strain or a field, and directions in which it slides are pinned. That can leave one cell's modulus a fifth too high. The moduli are Voigt's averages, an upper bound. Neighbours are counted within 0.4 Å of the sum of their covalent radii but not across four-membered rings, and their means are over the atoms. The mean bond length averages each kind of bond's median. The formation energy is from the elements' crystals and molecules, whose runs had their own cutoff and k-meshes, with no correction. The electrons' responses are plain r²SCAN's. The spectrum is of independent electrons on a finer mesh, with the empty bands raised by HSE06's shift. Tauc's line is fitted where α is 100,000 to 400,000 per cm. The index is at 1550 nm, from that spectrum alone. The index leaves out the defects' absorption, below the Tauc gap or under 0.25 eV in r²SCAN. A nearly gapless cell's index can be a fifth from the others'.", "check_against_measurements": {"summary": "Against measurements on chalcogenide films and glasses, this method's mean error, and its root-mean-square error in a change, were: density 3% low and 4% (32 cases, and 1 with no value); Young's modulus 14% low and 20% (32 cases); index 7% high and 11% (18 cases); dielectric constant κ 4% high and 24% (8 cases, and 2 with no value); Tauc gap 22% low and 29% (27 cases). Over amorphous materials of all sorts, they were 1% high and 2% for 50 bond lengths, and 1% high and 13% for 53 coordination numbers. Between like materials the Tauc gap did no better than predicting no change. There were too few cases to judge dielectric constant κ. No formation energy or thermal conductivity was compared.", "properties": {"density": {"bar": "met", "least_change_taken_as_resolved": "10%"}, "Young's modulus": {"bar": "missed, with an error in a change of 20%, against a bar of 13% and 44% for predicting no change", "least_change_taken_as_resolved": "22%"}, "refractive index": {"bar": "missed, with an error in a change of 11%, against a bar of 3.5% and 22% for predicting no change", "least_change_taken_as_resolved": "13%"}, "mean bond length": {"bar": "missed, with an error in a change of 2.7% among films, against a bar of 2% and 22% for predicting no change", "least_change_taken_as_resolved": "4%"}, "mean coordination number": {"bar": "missed, with an error in a change of 13% (15% among films), against a bar of 10% and 69% for predicting no change", "least_change_taken_as_resolved": "17%"}}, "failed": {"Tauc gap, between like materials": "an error in a change of 29%, against a bar of 9% and 24% for predicting no change"}}, "atoms_in_the_cell": {"As": 22, "Ge": 24, "S": 29, "Se": 25}, "density_g_per_cm3": 3.832, "youngs_modulus_gpa": 21.226, "mean_coordination": 2.7, "mean_bond_length_angstrom": 2.36, "formation_energy_ev_per_atom": -0.146, "static_dielectric_constant": 10.298, "refractive_index": 2.669, "tauc_gap_ev": 1.5, "bulk_modulus_gpa": 16.311, "shear_modulus_gpa": 8.271, "electronic_dielectric_constant": 7.063, "hse06_gap_between_levels_at_gamma_ev": 0.943, "failures": [], "structure_from_the_learned_potential": {"cubic_cell_side_angstrom": 13.924, "positions_angstrom": {"As": [[6.889, 9.11, 8.272], [9.423, 1.806, 8.286], [11.003, 13.696, 5.965], [13.648, 5.692, 3.995], [11.531, 12.397, 12.715], [9.423, 7.864, 1.209], [7.975, 1.216, 10.242], [11.176, 8.658, 9.926], [3.536, 9.478, 3.284], [9.094, 3.987, 9.397], [8.02, 4.983, 3.006], [12.554, 9.292, 11.887], [0.001, 8.164, 3.74], [11.264, 5.182, 9.233], [13.124, 8.195, 1.371], [10.504, 10.1, 13.004], [11.057, 9.694, 1.443], [11.498, 0.981, 9.345], [9.736, 6.794, 3.402], [2.656, 7.659, 9.137], [5.55, 4.86, 6.232], [1.883, 7.705, 0.761]], "Ge": [[3.162, 10.315, 6.591], [0.431, 12.099, 5.091], [8.307, 8.408, 4.723], [1.625, 2.863, 4.343], [8.066, 1.648, 3.147], [7.708, 9.527, 1.84], [6.035, 1.841, 1.428], [1.85, 0.027, 13.401], [0.894, 0.354, 1.888], [12.149, 0.189, 1.911], [5.799, 6.978, 10.937], [7.535, 13.111, 1.303], [2.971, 5.074, 6.63], [0.033, 5.204, 13.431], [7.303, 11.97, 10.174], [3.386, 11.289, 1.536], [5.847, 1.724, 5.855], [6.355, 5.949, 13.672], [13.298, 2.31, 13.068], [13.014, 1.164, 6.19], [4.648, 13.226, 8.05], [4.108, 13.497, 11.487], [12.313, 7.184, 6.851], [5.598, 8.385, 2.606]], "S": [[7.045, 7.799, 12.627], [12.948, 2.266, 8.125], [12.829, 12.269, 0.584], [4.282, 0.132, 6.034], [2.633, 1.339, 3.078], [3.274, 11.531, 8.459], [9.334, 13.686, 2.552], [10.463, 6.018, 7.261], [10.532, 6.669, 10.798], [8.294, 10.439, 3.777], [6.224, 7.586, 4.627], [8.011, 9.859, 10.127], [12.87, 11.404, 11.149], [0.929, 13.804, 6.385], [2.254, 2.895, 6.477], [7.8, 0.906, 5.31], [0.276, 0.689, 11.913], [9.552, 3.406, 3.429], [4.118, 0.788, 9.612], [7.59, 11.104, 0.281], [5.326, 5.012, 11.908], [8.955, 13.211, 10.966], [7.368, 0.779, 13.722], [0.975, 10.203, 6.133], [1.484, 6.715, 12.723], [2.363, 12.227, 11.999], [4.117, 8.403, 10.712], [3.833, 1.119, 13.049], [5.568, 11.821, 11.539]], "Se": [[4.51, 11.041, 4.814], [13.173, 2.549, 4.27], [9.152, 2.872, 11.541], [8.904, 9.137, 6.921], [3.797, 8.066, 7.032], [11.435, 12.812, 8.148], [13.091, 4.129, 11.542], [5.885, 3.079, 7.806], [2.413, 9.726, 13.715], [12.2, 6.059, 0.877], [11.317, 1.818, 0.234], [5.205, 3.419, 4.319], [6.943, 12.645, 7.934], [0.155, 5.691, 6.363], [8.062, 4.549, 0.588], [4.726, 6.442, 1.456], [13.222, 8.16, 8.785], [1.18, 11.953, 2.769], [12.026, 12.031, 4.607], [2.0, 5.094, 3.48], [7.009, 6.764, 8.912], [5.598, 13.48, 2.555], [0.982, 3.333, 0.614], [11.942, 8.663, 5.019], [2.928, 5.278, 9.085]]}}, "structure_relaxed_by_dft": {"cubic_cell_side_angstrom": 13.973, "positions_angstrom": {"As": [[6.995, 9.214, 8.233], [9.495, 1.835, 8.29], [10.987, 13.722, 6.091], [13.748, 5.691, 3.935], [11.627, 12.377, 12.685], [9.498, 7.897, 1.209], [8.034, 1.263, 10.268], [11.292, 8.692, 9.958], [3.599, 9.488, 3.253], [9.157, 4.018, 9.432], [8.005, 5.084, 2.937], [12.682, 9.286, 11.926], [0.111, 8.164, 3.748], [11.348, 5.213, 9.274], [13.186, 8.183, 1.389], [10.594, 10.065, 13.02], [11.157, 9.748, 1.423], [11.542, 1.029, 9.421], [9.776, 6.835, 3.419], [2.71, 7.788, 9.162], [5.335, 5.011, 6.193], [1.784, 7.717, 0.74]], "Ge": [[3.186, 10.364, 6.581], [0.345, 12.085, 5.149], [8.399, 8.489, 4.726], [1.586, 2.794, 4.369], [8.016, 1.737, 3.174], [7.818, 9.625, 1.823], [5.973, 1.84, 1.44], [1.821, 13.919, 13.464], [0.878, 0.306, 1.93], [12.155, 0.106, 1.972], [5.929, 7.038, 10.928], [7.55, 13.214, 1.297], [2.779, 5.029, 6.771], [13.958, 5.119, 13.486], [7.335, 12.06, 10.197], [3.302, 11.284, 1.513], [5.778, 1.821, 5.883], [6.529, 6.016, 13.668], [13.211, 2.203, 13.168], [13.023, 1.127, 6.227], [4.665, 13.302, 8.067], [4.128, 13.545, 11.534], [12.459, 7.198, 6.89], [5.704, 8.467, 2.562]], "S": [[7.165, 7.892, 12.61], [13.018, 2.248, 8.163], [12.836, 12.248, 0.585], [4.233, 0.207, 6.074], [2.642, 1.275, 3.158], [3.298, 11.585, 8.452], [9.292, 13.816, 2.635], [10.623, 5.991, 7.239], [10.553, 6.717, 10.807], [8.409, 10.52, 3.775], [6.3, 7.713, 4.637], [8.078, 9.944, 10.103], [13.08, 11.393, 11.209], [0.899, 13.812, 6.398], [2.152, 2.851, 6.553], [7.717, 0.985, 5.351], [0.206, 0.623, 11.993], [9.486, 3.485, 3.516], [4.132, 0.792, 9.654], [7.812, 11.224, 0.263], [5.503, 5.06, 11.899], [8.985, 13.304, 11.031], [7.353, 0.853, 13.776], [0.979, 10.204, 6.194], [1.421, 6.671, 12.779], [2.379, 12.253, 11.992], [4.182, 8.415, 10.758], [3.775, 1.119, 13.091], [5.603, 11.871, 11.571]], "Se": [[4.487, 11.127, 4.784], [13.18, 2.498, 4.271], [9.295, 2.874, 11.567], [9.05, 9.173, 6.921], [3.845, 8.11, 7.04], [11.484, 12.877, 8.289], [12.916, 4.064, 11.675], [5.79, 3.292, 7.786], [2.371, 9.725, 13.723], [12.265, 6.037, 0.95], [11.245, 1.718, 0.315], [5.109, 3.514, 4.32], [6.97, 12.76, 7.961], [0.154, 5.56, 6.338], [8.26, 4.654, 0.538], [4.918, 6.488, 1.417], [13.352, 8.08, 8.864], [1.08, 11.928, 2.828], [11.96, 11.978, 4.786], [2.041, 5.002, 3.473], [7.102, 6.851, 8.882], [5.546, 13.501, 2.468], [0.878, 3.235, 0.637], [12.076, 8.6, 5.01], [2.783, 5.368, 9.176]]}}, "run_times": ["melt and quench on a learned NEP in LAMMPS, and an anneal on PET-MAD-S 1.6, 6 runs (100 atoms): 1,397 to 1,428 s each on 4 vCPUs (AMD EPYC).", "r²SCAN+rVV10 relaxation in VASP, 6 runs (100 atoms): 329 to 1,919 s each on 16 vCPUs (AMD EPYC).", "r²SCAN response to a field in VASP, 4 runs (100 atoms): 1,949 to 3,004 s each on 16 vCPUs (AMD EPYC).", "r²SCAN+rVV10 force constants in VASP, 4 runs (100 atoms): 529 to 1,184 s each on 16 vCPUs (AMD EPYC, Intel Xeon).", "r²SCAN+rVV10 elastic constants in VASP, 6 runs (100 atoms): 561 to 1,494 s each on 16 vCPUs (AMD EPYC, Intel Xeon).", "HSE06 levels in VASP, 4 runs (100 atoms): 161 to 189 s each on 16 vCPUs (AMD EPYC, Intel Xeon).", "r²SCAN optical spectrum in VASP, 4 runs (100 atoms): 459 to 849 s each on 16 vCPUs (AMD EPYC)."]}